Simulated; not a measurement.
{"material": "Tl(0001) on SnO(001) (litharge structure)", "family": "metal films on oxides and halides", "design": {"metal": "Tl(0001)", "substrate": "SnO(001)"}, "interface": "Tl(0001) on SnO(001) (litharge structure)", "metal_structure": "hcp", "model": "A clean film on a clean face, at 0 K. It is strained to a common cell with at least six of its atoms to a layer, and never to a smaller one or a multiple of that, even where the two lattices match, so it usually meets the face at many different sites. The work of adhesion is the work to part them, or twice the metal's surface energy if that is less. The contact angle follows from it by the Young–Dupré equation.", "method": "r²SCAN+rVV10 with PAW, in the DFT code. The learned potential PET-MAD searched for the face's reconstruction and the film's placing, and DFT relaxed the lowest that it found, with the ceramic's lower half held and the film's outer layers rigid. There is no dipole correction. The metal's surface energy is for the film's own strain, by r²SCAN+rVV10, with its own PAW datasets and a smooth cutoff centred on 300 eV. The crystal was strained in the plane as the film is, and its planes' spacing was relaxed. A slab of eight such planes, with one cell in the plane and so no room to reconstruct, was relaxed along its normal, and counted from that crystal. Left free, its planes had moved sideways by under 0.5 Å. With no strain that method gives 0.46 J/m², against 0.47 at 450 eV in the DFT code. Each material's crystal and the ceramic's surface energy were calculated once beforehand, and aren't among this design's timed runs. The crystals are from the DFT code, and a surface energy whose method isn't given above is from the DFT code.", "check_against_measurements": {"summary": "The work of adhesion was compared with published wetting, mostly read at second hand (Harding 1970, Ogino 1973, Li 1992, Gladkikh 2015, and others). Nearly all is of liquid drops, whose works were divided by 0.78, the median ratio of the liquids' measured tensions to the calculated surface energies. On 46 pairs, changes were 0.73 J/m² off, against 0.84 for predicting none, but changes of substrate alone were no better than predicting none, and Fe, Co and Ni on silica came out about 1 J/m² too low. So the least change is supported only for a change of metal. A single contact angle, fitted to all pairs, does better, at 0.60. Pairs that reacted in the laboratory were left out, though some are allowed here, such as Ti on MgO. The angle was not scored, and the height and the barrier are unchecked. Three pairs that were found later, on Y₂O₃ and BaTiO₃, were missed by 0.4 to 0.6 J/m², and leave those figures nearly as they are. Only 16 of the listed crystals were compared, so the rest are unchecked, as are films of Sb, Bi and compounds.", "properties": {"work of adhesion": {"bar": "missed, with an error in a change of 0.73 J/m² where at most 0.45 was allowed, and 73% of signs right where 80% were needed", "least_change_taken_as_resolved": "0.8 J/m²"}}, "failed": {"a work of adhesion's change between two substrates": "an error in a change of 0.68 J/m², against a bar of 0.45 and 0.60 for predicting no change"}}, "caution": "Some of these results are doubtful; see the notes after them.", "work_of_adhesion_J_per_m2": 0.43, "work_to_part_J_per_m2": 0.43, "work_to_part_before_sides_relax_J_per_m2": 0.44, "work_to_part_by_PET_MAD_J_per_m2": 0.25, "given_back_as_sides_relax_J_per_m2": {"film": 0.01, "ceramic": 0.0}, "contact_angle_degrees": 94, "metal_surface_energy_J_per_m2": 0.46, "ceramic_surface_energy_mean_of_both_faces_J_per_m2": 0.26, "first_layer_above_highest_ceramic_atom_angstrom": 3.1, "first_layer_to_nearest_ceramic_atom": {"Tl–Sn": {"least_angstrom": 3.29, "mean_angstrom": 3.49, "film_atoms": 15, "film_atoms_near_the_least": 14, "near_means_within_angstrom": 0.35}, "Tl–O": {"least_angstrom": 4.06, "mean_angstrom": 4.41, "film_atoms": 15, "film_atoms_near_the_least": 8, "near_means_within_angstrom": 0.35}}, "in_the_top_angstrom_of_a_cell_of_the_bare_face": "1 Sn", "area_angstrom2": 143.9, "film_principal_strains": [-0.0277, -0.0644], "angle_as_laid_between_film_shortest_in_plane_bond_and_face_shortest_repeat_degrees": 4.4, "k_mesh": [2, 2, 1], "electron_barrier_with_HSE06_edges_eV": null, "ceramic_HSE06_gap_on_its_mesh_eV": 0.25, "barrier_range_over_the_middle_atoms_eV": null, "barrier_definition": "The bulk's HSE06 conduction edge, lined up on the electrostatic potential at the slab's middle atoms, less the slab's r²SCAN+rVV10 Fermi level. The range is the span of those atoms' line-ups. That span is between single sites of a thin, relaxed slab, and isn't the mean's error. In 173 test designs the innermost atoms alone moved the mean by at most about 0.25 eV.", "crystals": ["SnO is indexed in P4/nmm, with a = 3.793 Å, c = 4.761 Å, as DFT relaxed it. It started from the Crystallography Open Database's entry 1100021, which PET-MAD relaxed first."], "structure_relaxed_by_PET_MAD": {"cell_angstrom": [[3.793, 11.379, 0.0], [-11.379, 3.793, 0.0], [0.0, 0.0, 30.559]], "elements": ["Sn", "Sn", "Sn", "Sn", "Sn", "Sn", "Sn", "Sn", "Sn", "Sn", "O", "O", "O", "O", "O", "O", "O", "O", "O", "O", "O", "O", "O", "O", "O", "O", "O", "O", "O", "O", "Sn", "Sn", "Sn", "Sn", "Sn", "Sn", "Sn", "Sn", "Sn", "Sn", "Sn", "Sn", "Sn", "Sn", "Sn", "Sn", "Sn", "Sn", "Sn", "Sn", "O", "O", "O", "O", "O", "O", "O", "O", "O", "O", "O", "O", "O", "O", "O", "O", "O", "O", "O", "O", "Sn", "Sn", "Sn", "Sn", "Sn", "Sn", "Sn", "Sn", "Sn", "Sn", "Tl", "Tl", "Tl", "Tl", "Tl", "Tl", "Tl", "Tl", "Tl", "Tl", "Tl", "Tl", "Tl", "Tl", "Tl", "Tl", "Tl", "Tl", "Tl", "Tl", "Tl", "Tl", "Tl", "Tl", "Tl", "Tl", "Tl", "Tl", "Tl", "Tl", "Tl", "Tl", "Tl", "Tl", "Tl", "Tl", "Tl", "Tl", "Tl", "Tl", "Tl", "Tl", "Tl", "Tl", "Tl", "Tl", "Tl", "Tl", "Tl", "Tl", "Tl", "Tl", "Tl", "Tl", "Tl", "Tl", "Tl", "Tl", "Tl", "Tl"], "positions_angstrom": [[-7.586, 5.689, 5.5], [-7.586, 9.482, 5.5], [-7.586, 13.274, 5.5], [-3.793, 5.689, 5.5], [-3.793, 9.482, 5.5], [-3.793, 13.274, 5.5], [-0.0, 1.896, 5.5], [-0.0, 5.689, 5.5], [-0.0, 9.482, 5.5], [-3.793, 1.896, 5.5], [-7.586, 3.792, 6.658], [-7.586, 7.585, 6.658], [-7.586, 11.378, 6.658], [-3.793, 3.792, 6.658], [-3.793, 7.585, 6.658], [-3.793, 11.378, 6.658], [3.793, 11.378, 6.658], [-0.0, 3.792, 6.658], [-0.0, 7.585, 6.658], [-0.0, 11.378, 6.658], [-5.689, 5.689, 6.658], [-5.689, 9.482, 6.658], [-5.689, 13.275, 6.658], [-1.896, 5.689, 6.658], [-1.896, 9.482, 6.658], [-1.896, 13.275, 6.658], [-9.482, 5.689, 6.658], [1.896, 5.689, 6.658], [1.896, 9.482, 6.658], [-1.896, 1.896, 6.658], [-5.689, 3.793, 7.811], [-5.689, 7.586, 7.811], [-5.689, 11.378, 7.811], [-1.896, 3.793, 7.811], [-1.896, 7.586, 7.811], [-1.896, 11.378, 7.811], [-9.482, 3.793, 7.811], [-9.482, 7.586, 7.811], [1.896, 7.586, 7.811], [1.896, 11.378, 7.811], [-7.574, 5.685, 10.702], [-7.577, 9.478, 10.696], [-7.577, 13.277, 10.699], [-3.792, 5.69, 10.69], [-3.792, 9.484, 10.689], [-3.785, 13.278, 10.699], [0.011, 1.895, 10.7], [0.011, 5.69, 10.693], [0.01, 9.486, 10.693], [-3.787, 1.897, 10.695], [-7.574, 3.792, 11.884], [-7.576, 7.586, 11.876], [-7.58, 11.382, 11.873], [-3.788, 3.793, 11.867], [-3.79, 7.589, 11.866], [-3.789, 11.38, 11.874], [3.8, 11.383, 11.884], [0.008, 3.795, 11.879], [0.008, 7.587, 11.872], [0.005, 11.378, 11.873], [-5.682, 5.689, 11.884], [-5.686, 9.486, 11.877], [-5.685, 13.278, 11.878], [-1.892, 5.69, 11.863], [-1.892, 9.481, 11.861], [-1.89, 13.271, 11.879], [-9.474, 5.689, 11.882], [1.904, 5.689, 11.878], [1.903, 9.485, 11.879], [-1.89, 1.898, 11.875], [-5.675, 3.793, 13.023], [-5.681, 7.586, 13.02], [-5.687, 11.376, 13.008], [-1.89, 3.799, 12.999], [-1.892, 7.593, 12.996], [-1.892, 11.381, 13.006], [-9.474, 3.79, 13.013], [-9.472, 7.586, 13.014], [1.903, 7.588, 13.012], [1.901, 11.382, 13.013], [-4.463, 18.631, 16.242], [-4.7, 15.378, 16.271], [-1.114, 23.475, 16.284], [-1.363, 20.175, 16.374], [-7.238, 20.404, 16.345], [-7.492, 17.102, 16.376], [-7.716, 13.799, 16.204], [-4.175, 21.888, 16.14], [-9.988, 22.168, 16.283], [-10.242, 18.876, 16.273], [-10.487, 15.6, 16.302], [-6.956, 23.691, 16.364], [-1.644, 16.882, 16.388], [-13.277, 17.385, 16.372], [-9.729, 25.471, 16.268], [-3.116, 19.839, 19.361], [-3.377, 16.566, 19.423], [-3.625, 13.291, 19.443], [-0.067, 21.388, 19.438], [-5.88, 21.611, 19.33], [-6.151, 18.321, 19.343], [-6.413, 15.022, 19.297], [-2.864, 23.113, 19.272], [-8.677, 23.365, 19.381], [-8.932, 20.084, 19.382], [-9.193, 16.803, 19.397], [-5.629, 24.9, 19.362], [-11.707, 21.885, 19.429], [-11.97, 18.585, 19.404], [-12.221, 15.278, 19.374], [-4.325, 18.507, 22.301], [-4.577, 15.22, 22.301], [-1.037, 23.311, 22.301], [-1.29, 20.024, 22.301], [-7.106, 20.277, 22.301], [-7.359, 16.99, 22.301], [-7.612, 13.703, 22.301], [-4.072, 21.794, 22.301], [-9.887, 22.047, 22.301], [-10.14, 18.76, 22.301], [-10.393, 15.473, 22.301], [-6.853, 23.564, 22.301], [-1.543, 16.737, 22.301], [-13.174, 17.243, 22.301], [-9.634, 25.334, 22.301], [-3.229, 20.108, 25.059], [-3.482, 16.821, 25.059], [-3.735, 13.534, 25.059], [-0.195, 21.626, 25.059], [-6.01, 21.878, 25.059], [-6.263, 18.591, 25.059], [-6.516, 15.304, 25.059], [-2.976, 23.396, 25.059], [-8.792, 23.648, 25.059], [-9.044, 20.361, 25.059], [-9.297, 17.074, 25.059], [-5.757, 25.166, 25.059], [-11.826, 22.131, 25.059], [-12.079, 18.844, 25.059], [-12.332, 15.557, 25.059]]}, "structure_relaxed_by_DFT": {"cell_angstrom": [[3.793, 11.379, 0.0], [-11.379, 3.793, 0.0], [0.0, 0.0, 30.559]], "elements": ["Sn", "Sn", "Sn", "Sn", "Sn", "Sn", "Sn", "Sn", "Sn", "Sn", "O", "O", "O", "O", "O", "O", "O", "O", "O", "O", "O", "O", "O", "O", "O", "O", "O", "O", "O", "O", "Sn", "Sn", "Sn", "Sn", "Sn", "Sn", "Sn", "Sn", "Sn", "Sn", "Sn", "Sn", "Sn", "Sn", "Sn", "Sn", "Sn", "Sn", "Sn", "Sn", "O", "O", "O", "O", "O", "O", "O", "O", "O", "O", "O", "O", "O", "O", "O", "O", "O", "O", "O", "O", "Sn", "Sn", "Sn", "Sn", "Sn", "Sn", "Sn", "Sn", "Sn", "Sn", "Tl", "Tl", "Tl", "Tl", "Tl", "Tl", "Tl", "Tl", "Tl", "Tl", "Tl", "Tl", "Tl", "Tl", "Tl", "Tl", "Tl", "Tl", "Tl", "Tl", "Tl", "Tl", "Tl", "Tl", "Tl", "Tl", "Tl", "Tl", "Tl", "Tl", "Tl", "Tl", "Tl", "Tl", "Tl", "Tl", "Tl", "Tl", "Tl", "Tl", "Tl", "Tl", "Tl", "Tl", "Tl", "Tl", "Tl", "Tl", "Tl", "Tl", "Tl", "Tl", "Tl", "Tl", "Tl", "Tl", "Tl", "Tl", "Tl", "Tl"], "positions_angstrom": [[-7.586, 5.689, 5.5], [-7.586, 9.482, 5.5], [-7.586, 13.274, 5.5], [-3.793, 5.689, 5.5], [-3.793, 9.482, 5.5], [-3.793, 13.274, 5.5], [-0.0, 1.896, 5.5], [-0.0, 5.689, 5.5], [-0.0, 9.482, 5.5], [-3.793, 1.896, 5.5], [-7.586, 3.792, 6.658], [-7.586, 7.585, 6.658], [-7.586, 11.378, 6.658], [-3.793, 3.792, 6.658], [-3.793, 7.585, 6.658], [-3.793, 11.378, 6.658], [3.793, 11.378, 6.658], [-0.0, 3.792, 6.658], [-0.0, 7.585, 6.658], [-0.0, 11.378, 6.658], [-5.689, 5.689, 6.658], [-5.689, 9.482, 6.658], [-5.689, 13.275, 6.658], [-1.896, 5.689, 6.658], [-1.896, 9.482, 6.658], [-1.896, 13.275, 6.658], [-9.482, 5.689, 6.658], [1.896, 5.689, 6.658], [1.896, 9.482, 6.658], [-1.896, 1.896, 6.658], [-5.689, 3.793, 7.811], [-5.689, 7.586, 7.811], [-5.689, 11.378, 7.811], [-1.896, 3.793, 7.811], [-1.896, 7.586, 7.811], [-1.896, 11.378, 7.811], [-9.482, 3.793, 7.811], [-9.482, 7.586, 7.811], [1.896, 7.586, 7.811], [1.896, 11.378, 7.811], [-7.596, 5.683, 10.29], [-7.603, 9.48, 10.298], [-7.611, 13.266, 10.297], [-3.82, 5.692, 10.279], [-3.816, 9.481, 10.281], [-3.808, 13.275, 10.283], [-0.019, 1.887, 10.285], [-0.009, 5.672, 10.278], [-0.01, 9.47, 10.265], [-3.814, 1.901, 10.266], [-7.591, 3.787, 11.441], [-7.596, 7.581, 11.446], [-7.609, 11.375, 11.462], [-3.818, 3.795, 11.418], [-3.81, 7.586, 11.438], [-3.799, 11.376, 11.435], [3.76, 11.374, 11.442], [-0.021, 3.783, 11.443], [-0.022, 7.573, 11.416], [-0.028, 11.374, 11.398], [-5.703, 5.692, 11.455], [-5.704, 9.483, 11.446], [-5.705, 13.269, 11.427], [-1.915, 5.684, 11.419], [-1.907, 9.472, 11.418], [-1.907, 13.272, 11.437], [-9.497, 5.675, 11.427], [1.877, 5.676, 11.444], [1.867, 9.474, 11.449], [-1.924, 1.9, 11.429], [-5.699, 3.789, 12.597], [-5.706, 7.588, 12.605], [-5.705, 11.379, 12.605], [-1.925, 3.793, 12.576], [-1.906, 7.581, 12.564], [-1.902, 11.373, 12.565], [-9.507, 3.781, 12.593], [-9.5, 7.567, 12.598], [1.864, 7.573, 12.603], [1.855, 11.38, 12.585], [-4.211, 18.585, 15.726], [-4.36, 15.345, 15.634], [-0.849, 23.46, 15.798], [-1.118, 20.143, 15.827], [-7.017, 20.357, 15.558], [-7.252, 17.049, 15.256], [-7.47, 13.696, 15.228], [-3.926, 21.818, 15.561], [-9.764, 22.131, 15.788], [-9.968, 18.804, 15.896], [-10.167, 15.495, 15.938], [-6.696, 23.616, 15.875], [-1.385, 16.835, 15.957], [-12.977, 17.317, 15.776], [-9.465, 25.42, 15.691], [-3.086, 19.895, 18.671], [-3.431, 16.64, 18.76], [-3.618, 13.419, 18.764], [-0.014, 21.507, 18.741], [-5.831, 21.614, 18.619], [-6.184, 18.322, 18.455], [-6.453, 15.056, 18.138], [-2.834, 23.177, 18.524], [-8.594, 23.53, 18.706], [-8.826, 20.243, 18.71], [-9.068, 16.909, 18.78], [-5.534, 24.956, 18.784], [-11.656, 21.998, 18.8], [-11.913, 18.708, 18.761], [-12.155, 15.43, 18.7], [-4.298, 18.529, 21.547], [-4.551, 15.242, 21.547], [-1.011, 23.334, 21.547], [-1.264, 20.046, 21.547], [-7.08, 20.299, 21.547], [-7.333, 17.012, 21.547], [-7.586, 13.725, 21.547], [-4.046, 21.816, 21.547], [-9.861, 22.069, 21.547], [-10.114, 18.782, 21.547], [-10.367, 15.495, 21.547], [-6.827, 23.586, 21.547], [-1.517, 16.759, 21.547], [-13.148, 17.265, 21.547], [-9.608, 25.356, 21.547], [-3.203, 20.131, 24.305], [-3.456, 16.844, 24.305], [-3.708, 13.556, 24.305], [-0.168, 21.648, 24.305], [-5.984, 21.901, 24.305], [-6.237, 18.614, 24.305], [-6.49, 15.326, 24.305], [-2.95, 23.418, 24.305], [-8.766, 23.671, 24.305], [-9.018, 20.384, 24.305], [-9.271, 17.096, 24.305], [-5.731, 25.188, 24.305], [-11.8, 22.154, 24.305], [-12.053, 18.866, 24.305], [-12.306, 15.579, 24.305]]}, "notes_on_the_results": {"warnings": ["To fit the cell, the film's area is reduced by over 5%. The metal's surface energy is that strained film's. The comparison with measurements used unstrained ones, so it doesn't test this one.", "The work to part, the contact angle and any cap on the work of adhesion are the strained film's too. A thick film or a drop would shed the strain, and its values would need a less strained cell."], "why_null": "Values of electron_barrier_with_HSE06_edges_eV and barrier_range_over_the_middle_atoms_eV that aren't known to be sound are left out."}, "run_times": ["search of a film's placings with PET-MAD (140 atoms): 69 s on 16 vCPUs (AMD EPYC).", "r²SCAN+rVV10 relaxation of a slab, 5 runs (60 to 140 atoms): 34 to 629 s each on 16 vCPUs (AMD EPYC).", "r²SCAN+rVV10 relaxation of a joined cell (140 atoms): 396 s on 16 vCPUs (AMD EPYC).", "r²SCAN+rVV10 relaxation of a bare slab, 2 runs (80 atoms): 106 to 190 s each on 16 vCPUs (AMD EPYC, Intel Xeon).", "r²SCAN+rVV10 relaxation of a bare film in the DFT code, 2 runs (60 atoms): 87 to 119 s each on 16 vCPUs (AMD EPYC, Intel Xeon).", "r²SCAN+rVV10 single point of a crystal (4 atoms): 4 s on 16 vCPUs (AMD EPYC).", "HSE06 single point of a crystal (4 atoms): 26 s on 16 vCPUs (Intel Xeon).", "r²SCAN+rVV10 single point of a joined cell (140 atoms): 79 s on 16 vCPUs (AMD EPYC).", "r²SCAN+rVV10 relaxation of a metal's crystal and slab, 4 runs (2 to 8 atoms): 9 to 44 s each on 16 vCPUs (AMD EPYC, Intel Xeon)."]}